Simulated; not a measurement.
{"formula": "YbHgPb", "space_group": "P6_3/mmc", "property": "electric field gradients and quadrupole couplings", "method": {"name": "r²SCAN", "program": "dft", "known_error": "These runs use's own PAW data, which differ from the ground state's."}, "notes": ["The gradients are for atoms at rest. Vzz is the tensor's principal value of largest size. A coupling is the size of eQVzz/h, for the isotope's tabulated quadrupole moment Q (Stone, IAEA, INDC(NDS)-0833, 2021).", "Spin–orbit coupling is left out, which can move the gradients at and beside Yb, Hg and Pb. In our tests it moved some heavy elements' by next to nothing, and Bi's in Bi₂Se₃ by over half.", "We haven't compared a gradient at Hg and Pb with measurement, so the known error doesn't cover it.", "The remaining notes are on the crystal's structure and ground state.", "A real form can lie above another if it is made at high pressure or temperature. DFT can also misrank two forms, as r²SCAN puts rutile above anatase, and hcp Co above bcc.", "r²SCAN binds trivalent Yb too weakly, by about 0.6 eV for each Yb atom beyond its usual error, and divalent YbCl₂ by 0.4, in our tests against measurement. It also puts Yb's filled 4f levels too high, which narrows the gap of a compound of divalent Yb or closes it."], "caution": "Some of these results are doubtful; see the notes after them.", "values": {"sites": {"Yb": {"Vzz_1e21_V_per_m2": null}, "Hg": {"Vzz_1e21_V_per_m2": 12.7, "asymmetry": 0.0, "Vzz_axis": "along c", "isotope": "201Hg", "quadrupole_coupling_size_MHz": 119, "highest_NQR_line_MHz": 59.3}, "Pb": {"Vzz_1e21_V_per_m2": -3.03, "asymmetry": 0.0}}}, "structure": {"cell": {"a": 5.083, "c": 7.201}, "sites": [["Yb", "2a", 0, 0, 0], ["Hg", "2c", "1/3", "2/3", 0.25], ["Pb", "2d", "1/3", "2/3", 0.75]], "relaxed_in": "r²SCAN", "starting_structure": "a calculated one from the Materials Project"}, "ground_state": {"method": "r²SCAN", "program": "dft", "energy_above_hull_meV_per_atom": 111, "magnetic_order": "none"}, "notes_on_the_results": {"notes": ["In 10²¹ V/m², Vzz comes out as −1.63 (asymmetry 0.00) at Yb. That isn't given as a value, since the f shell may be partly filled, and this calculation can't be relied on for which of its orbitals are filled.", "At Pb, a coarser mesh of k-points may change the gradient by up to a quarter, or by 0.04 × 10²¹ V/m² where it is small.", "The remaining notes are on the crystal's structure and ground state.", "Another structure of this formula, one built by analogy with a form of EuHgPb, in space group P6_3mc, lies 77 meV per atom below the crystal."]}, "run_times": {"this_property": ["r²SCAN single point with electric field gradients (6 atoms, 3,072 k-points): 82 s on 4 vCPUs (Intel Xeon).", "r²SCAN single point with electric field gradients on a coarser k-mesh as a check (6 atoms, 1,521 k-points): 39 s on 4 vCPUs (Intel Xeon).", "Together these used 8.1 vCPU-minutes."]}}